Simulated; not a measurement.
{"formula": "La2Ir2Zn3", "space_group": "C2/m", "property": "plasma frequency and Fermi velocity", "method": {"name": "r²SCAN", "program": "The DFT code and BoltzTraP2 26.3.1", "known_error": "In our tests on 28 metals, its plasma frequencies missed the measured ones by 13% in the median and were mostly too high, most of all in the magnets Fe and FeSn, at 1.7 and 2.6 times the measured."}, "notes": ["BoltzTraP2 interpolated the bands from 1102 irreducible k-points. The sums over the Fermi surface are at 300 K, without spin–orbit coupling. The plasma frequency is Drude's, unscreened. All electrons are taken to have one mean free path λ, which isn't calculated. Correlations that make electrons heavier are left out."], "values": {"plasma_frequency_eV": 3.34, "rms_fermi_velocity_1e5_m_per_s": 4.15, "resistivity_times_mean_free_path_1e-16_ohm_m2": 19.6, "lowest_plasma_frequency_eV": 2.72, "highest_plasma_frequency_eV": 3.87, "resistivity_times_mean_free_path_along_best_axis_1e-16_ohm_m2": 15.4, "resistivity_times_mean_free_path_along_worst_axis_1e-16_ohm_m2": 27.4}, "structure": {"cell": {"a": 10.13, "b": 4.127, "c": 7.43, "beta": 114.09}, "sites": [["La", "4i", 0.358, 0, 0.2359], ["Ir", "4i", 0.3689, 0, 0.8048], ["Zn", "2a", 0, 0, 0], ["Zn", "4i", 0.1504, 0, 0.4424]], "relaxed_in": "r²SCAN", "starting_structure": "a calculated one from the Alexandria database"}, "ground_state": {"method": "r²SCAN", "program": "dft", "energy_above_hull_meV_per_atom": 16, "magnetic_order": "none"}, "notes_on_the_results": {"notes": ["The plasma frequency is 3.87 eV along b, 3.33 at 3° from [101] and 2.72 at 16° from [10−1], with a root mean square of 3.34. On their own k-mesh, these sums have 0.50 states per eV and atom at the Fermi level.", "The resistivity times λ is 15.4 × 10⁻¹⁶ Ω m² along b, 19.3 at 6° from [101] and 27.4 at 13° from [10−1], with a harmonic mean of 19.6."]}, "run_times": {"this_property": ["r²SCAN single point with band energies, 5 runs (7 atoms, 384 k-points): from 10 s (bands at 144 k-points) to 20 s (bands at 1,102 k-points) on 16 vCPUs (AMD EPYC), summing to 73 s.", "BoltzTraP2, band interpolation and Boltzmann transport, 3 runs (7 atoms, 4 bands): from 3 s (396 irreducible k-points) to 6 s (1,102 irreducible k-points) on 4 vCPUs (AMD EPYC), summing to 13 s.", "Together these used 20 vCPU-minutes."]}}